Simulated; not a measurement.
{"formula": "Zr2Zn2In", "space_group": "Cmmm", "property": "optical response and colour of a metal", "method": {"name": "r²SCAN", "program": "dft", "known_error": "In our tests on 21 metals, its reflectance near 633 nm missed the measured one by 4 percentage points in the median, but by 19 to 28 in copper, TiN and AuAl₂, and in an earlier test by 38 in VN."}, "notes": ["The spectrum is that of independent particles, without local fields or spin–orbit coupling. The free electrons' damping isn't calculated, but taken as 0.1 eV. The transitions between bands are smeared by 0.1 eV, and their lifetimes, which would smooth peaks and dips, are left out.", "A reflectance is a flat surface's at normal incidence, and the colour is that of its mirror reflection in daylight. They and ε are means over polarisations. The film is free-standing and has that mean ε, and the sunlight is AM1.5G. The sphere is far smaller than the wavelength, and a value for a range is a mean over photon energy.", "The lowest plasmon is taken as the first energy at which ε₁ rises through zero with an ε₂ under 2, or under 5 if that zero is sharp. The strongest peak of energy loss can lie far higher. Over 8 eV ε₁ often grazes zero, so the plasmon can be many eV wide, and another zero could have counted. Its energy hasn't been tested against measurement."], "structure": {"cell": {"a": 4.283, "b": 13.59, "c": 3.243}, "sites": [["Zr", "4i", 0, 0.1231, 0], ["Zn", "4j", 0, 0.2976, 0.5], ["In", "2c", 0.5, 0, 0.5]], "relaxed_in": "r²SCAN", "starting_structure": "a calculated one from the Open Quantum Materials Database"}, "values": {"unscreened_plasma_energy_of_free_electrons_eV": 3.34, "least_unscreened_plasma_energy_over_polarisations_eV": 3.01, "polarisation_of_plasmon_and_onset": "along c", "lowest_plasmon_eV": 15.06, "interband_onset_eV": null, "reflectance_percent": {"450 nm": 51, "550 nm": 51, "633 nm": 52, "650 nm": 52}, "permittivity_at_633_nm": {"ε1": 2.7, "ε2": 20}, "interband_ε2": {"0.5 eV": 31, "0.75 eV": 28, "1 eV": 29, "1.25 eV": 28, "1.5 eV": 25, "2 eV": 20, "3 eV": 12, "5 eV": 11}, "colour_CIELAB": {"L*": 76, "a*": 1, "b*": 0, "C*": 1}, "sunlight_absorbed_by_an_opaque_piece_percent": 47, "daylight_through_a_10_nm_film_percent": 24, "width_of_hyperbolic_range_eV": 0.0, "absorption_of_a_small_sphere_in_water_um2_per_um3": {"400 to 700 nm": 15, "700 to 1350 nm": 4.9}, "mean_interband_ε2_from_800_to_2500_nm": 28}, "ground_state": {"method": "r²SCAN", "program": "dft", "energy_above_hull_meV_per_atom": 0, "magnetic_order": "none"}, "notes_on_the_results": {"notes": ["The free electrons' plasma energy is 3.34 eV (3.0 along a, 3.1 along b and 3.8 along c). The plasmon is given for light polarised along c, where the crystal conducts best. That polarisation's ε₁ first rises through zero at 0.86 eV, but with an ε₂ of 28 that is too damped to count as a plasmon. The lowest zero that is sharp, or has little loss, is the plasmon at 15.06 eV.", "Up to 8 eV, the mean ε₂ of the transitions between bands has a local peak of 10 at 6.3 eV. For light polarised along c, the ε₂ of the transitions between bands is already over 1 at 0.3 eV, the lowest energy that is looked at, so no onset is given. A clear window, in which it stays under 1 just above the plasmon, is looked for only where the plasmon lies under 5 eV.", "At 633 nm, depending on the polarisation, it reflects 47% along a, 51% along b and 56% along c, a contrast of 9 points.", "The absorption of a small sphere of it in water has no strong, clear peak between 0.5 and 5 eV, but rises to 48 μm² per μm³ by 5 eV. The sphere's plasmon needs ε₁ near −3.5 and a small ε₂.", "From 2.01 eV to 2.80 eV, ε₁ is negative for one polarisation and positive for another, and that is the widest of several such stretches. But to count as hyperbolic it has to be larger in size than ε₂ in both, and no such range is 0.05 eV wide. Within that stretch it comes nearest at 2.28 eV, where ε is 4.8 + 17i along a, 3.5 + 19i along b and −2.7 + 19i along c."]}, "run_times": {"this_property": ["r²SCAN single point with independent-particle optics (5 atoms, 640 k-points, 39 empty bands, k·p interpolation between the k-points): 9.8 min on 4 vCPUs (AMD EPYC)."]}}